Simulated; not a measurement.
{"formula": "Rb2LiMnH6", "space_group": "P-3m1", "property": "relaxed structure and formation energy", "method": {"name": "r²SCAN", "program": "dft", "known_error": "On compounds other than oxides and halides in our tests, it missed measured formation enthalpies by 0.06 eV per atom and volumes by 1.6% on average. Its competing phases and elements may have used any of our builds. Put on one zero, their energies agreed within 0.13 meV per atom in nine of ten, but about one magnetic run in fifty ended in another state."}, "notes": ["A learned potential took the relaxation's first steps, and DFT finished it. No distortion of lower symmetry was looked for, except any that an order of spins or orbitals brings, so the crystal may be unstable against one.", "The hull is built from a list of measured and predicted phases of these elements, in the same method. Most of those were relaxed by a learned potential and then loosely by DFT, which in a few left the potential's cell as it was.", "In our tests the cohesive energies of 22 transition metals missed by 0.4 eV per atom on average, and a compound carries its elements' errors in proportion.", "The formation energy leaves out zero-point energy, which matters with so much hydrogen.", "The formation energy is relative to bcc Rb, bcc Li, antiferromagnetic δ-Mn (lower in r²SCAN than its usual form) and H₂ molecules.", "Our list of phases has no other structure of this formula, so none was compared.", "r²SCAN can choose the wrong magnetic order, or give one to a crystal that really has none."], "caution": "Some of these results are doubtful; see the notes after them.", "structure": {"cell": {"a": 5.906, "c": 4.868}, "sites": [["Rb", "2d", "1/3", "2/3", 0.2514], ["Li", "1a", 0, 0, 0], ["Mn", "1b", 0, 0, 0.5], ["H", "6i", 0.1313, 0.8687, 0.7036]], "relaxed_in": "r²SCAN", "before_relaxation": {"source": "a calculated one, made by putting other elements into a structure from the Materials Project or the Crystallography Open Database and relaxing it with the learned potential PET-OMat", "space_group": "P-3m1", "cell": {"a": 5.964, "c": 4.923}, "sites": [["Rb", "2d", "1/3", "2/3", 0.2649], ["Li", "1a", 0, 0, 0], ["Mn", "1b", 0, 0, 0.5], ["H", "6i", 0.1298, 0.8702, 0.7058]]}}, "values": {"formation_energy_eV_per_atom": -0.288, "energy_above_hull_meV_per_atom": 0, "cohesive_energy_eV_per_atom": 2.32, "band_gap_eV": 0.81, "gap_is_direct": false, "least_direct_gap_eV": 0.86, "density_g_per_cm3": 2.7, "volume_Å3_per_atom": 14.7, "magnetic_order": "ferromagnetic", "kind_of_order_is_decided_in_this_method": false, "net_moment_μB_per_formula_unit": 2.0, "dimensions_of_bonding": 3, "is_polar": false, "nearest_neighbours_Å": {"Mn–H": 1.67, "Li–H": 1.97, "Rb–H": 2.98}, "neighbours": {"Rb": "12 H (6 at 2.98, 3 at 3.02 and 3 at 3.37 Å) [distorted RbH₁₂ anticuboctahedron]", "Li": "6 H at 1.97 Å", "Mn": "6 H at 1.67 Å [MnH₆ octahedron]", "H": "1 Mn at 1.67 Å, 1 Li at 1.97 Å and 4 Rb (2 at 2.98, 1 at 3.02 and 1 at 3.37 Å)"}, "shortest_distances_of_other_pairs_Å": {"Li–Mn": 2.43, "Rb–Mn": 3.62, "Rb–Li": 3.62}, "lowest_mixture_of_other_formulas": [{"formula": "Rb2MnH6", "space_group": "Fm-3m", "share_of_atoms": 0.562, "formation_energy_eV_per_atom": -0.212, "structure_is_from": "Alexandria"}, {"formula": "Rb3MnH5", "space_group": "I4/mcm", "share_of_atoms": 0.225, "formation_energy_eV_per_atom": -0.236, "structure_is_from": "the Materials Project"}, {"formula": "LiH", "space_group": "Fm-3m", "share_of_atoms": 0.2, "formation_energy_eV_per_atom": -0.468, "structure_is_from": "the Materials Project"}, {"formula": "Mn", "share_of_atoms": 0.013}], "energy_above_that_mixture_meV_per_atom": -22}, "notes_on_the_results": {"notes": ["Another state ties with parallel spins, which are shown by convention.", "The lowest orders that were compared lie within 1 meV per magnetic atom of each other, so in this method the crystal would order only below about 10 K, if at all, unless other pairs of spins couple more strongly.", "Through its 6 H, Li shares faces with 2 Mn. Through its 6 H, Mn shares faces with 2 Li. That count leaves out Rb.", "The relaxed crystal is itself among the listed phases, one from Alexandria.", "The magnetic order is undecided, since the lowest states are too close to rank with confidence.", "The gap depends on the order: in r²SCAN and on the same k-points, another state, with opposed spins and no net moment, has a gap that is 0.05 eV wider.", "The band gap is indirect, from M to L. Both edges of the gap belong to the minority spin. The least direct gap within one spin lies at L.", "Without a U, the gap in r²SCAN of a compound with moments on an open d shell can be several times too narrow."]}, "run_times": {"relaxation_and_ground_state": ["r²SCAN single point, 7 runs: from 5 s (10 atoms, 5×5×5 k-mesh, light settings) to 18 s (10 atoms, 384 k-points, spin-polarised) on 4 vCPUs (AMD EPYC), summing to 65 s.", "r²SCAN single point, 3 runs (20 atoms, spin-polarised): from 5 s (72 k-points, light settings) to 11 s (192 k-points) on 16 vCPUs (AMD EPYC), summing to 22 s.", "r²SCAN relaxation (10 atoms, 150 k-points, spin-polarised, 6 steps): 5 s on 16 vCPUs (AMD EPYC).", "r²SCAN single point with band energies, 3 runs (10 atoms, 384 k-points, spin-polarised): from 7 s (bands at 116 k-points) to 8 s (bands at 29 k-points) on 16 vCPUs, summing to 22 s.", "Together these used 17 vCPU-minutes."]}}